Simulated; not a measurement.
{"formula": "CsSmCdSe3", "space_group": "Cmcm", "property": "lattice thermal conductivity", "of": {"temperature_K": 300}, "method": {"name": "the phonons' Boltzmann equation with three-phonon, four-phonon and isotope scattering, and wave-like tunnelling between branches, on forces from r²SCAN+rVV10", "program": "Our DFT code, phono3py 4.13 and FourPhonon 1.3, with our own scripts for the force constants", "known_error": "In our test of r²SCAN near 300 K on 44 crystals that are bonded in three dimensions, it lay typically 13% above single crystals' measured values and 50% above polycrystals', and one in ten was off by a factor of 2."}, "notes": ["The conductivity is a mean over directions, for the perfect lattice as it is at 0 K, whether or not that survives to this temperature.", "The force constants were fitted to the forces in 118 randomly displaced supercells, with Born charges found by perturbation theory in our DFT code with r²SCAN.", "The strongest bonds set the cubic forces' share, which says little of a loosely held atom.", "The carriers' medians are weighted by the heat that each mode carries, and that of the free path needn't be the product of the other two. These medians follow whichever modes still carry the heat, so more scattering can raise them.", "The carriers' speed along a direction is only its part that way, and the figures that name no direction are of the mean.", "Branches are counted from the lowest at each wavevector.", "The phonons' mesh has 750 wavevectors, and a listed mode's share of the heat is that of all its equivalent wavevectors together. The modes nearest Γ also stand for the longer waves that the mesh misses, so their shares, and those of the lowest frequencies, depend on the mesh. The four-phonon rates are sampled at random, so the lifetime and share of a mode that is scattered mostly that way can be far off.", "Tunnelling between branches is in the conductivity, and is left out of the shares of the heat and of the medians.", "The 4f levels of Sm, which scatter phonons and hold heat in a real crystal, are left out.", "An element's sites are numbered in the order in which the structure lists them.", "Wavevectors q are in the reciprocal axes of the conventional cell. After ≡ comes the shortest equivalent one.", "Our tests of these vibrations against measurement had no crystal with a partly filled 4f shell in the core.", "The remaining notes are on the crystal's structure and ground state.", "Sm is calculated as trivalent, with its 4f electrons held in the core, so their moment and levels are left out. Its PAW file is pslibrary's, regenerated with an added f projector that was set by agreement with VASP.", "Sm's empty 4f level may really lie below the conduction band, and narrow the gap.", "The gap in r²SCAN+rVV10 is usually too narrow, unless a real 4f level lies inside it."], "caution": "Some of these results are doubtful; see the notes after them.", "structure": {"cell": {"a": 4.306, "b": 15.795, "c": 11.225}, "sites": [["Cs", "4c", 0, 0.2572, 0.25], ["Sm", "4a", 0, 0, 0], ["Cd", "4c", 0, 0.5419, 0.25], ["Se", "4c", 0, 0.9399, 0.25], ["Se", "8f", 0, 0.3771, 0.5483]], "relaxed_in": "r²SCAN+rVV10", "starting_structure": "a measured one from the Crystallography Open Database"}, "values": {"conductivity_W_per_m_K": 1.2, "conductivity_by_axis_W_per_m_K": {"a": 1.9, "b": 0.57, "c": 1.2}, "isotopically_pure_conductivity_W_per_m_K": 1.2, "conductivity_in_100_nm_grains_W_per_m_K": 1.0, "conductivity_by_axis_within_one_100_nm_grain_W_per_m_K": {"a": 1.5, "b": 0.45, "c": 1.0}, "frequency_below_which_heat_is_carried_in_100_nm_grains_cm-1": {"50%": 44, "90%": 130}, "percent_of_heat_by_the_lowest_three_branches_in_100_nm_grains": 41, "lattice_thermal_diffusivity_mm2_per_s": 0.96, "isochoric_heat_capacity_MJ_per_m3_K": 1.27, "heat_carriers": {"median_free_path_nm": 12, "median_speed_km_per_s": 1.4, "median_lifetime_ps": 9.5, "percent_of_heat_capacity_that_carries_half_the_heat": 2.9}, "heat_carriers_along_the_best_direction": {"median_speed_km_per_s": 1.2, "median_lifetime_ps": 8.9, "percent_of_heat_capacity_that_carries_half_the_heat": 2.0}, "heat_carriers_along_the_worst_direction": {"median_speed_km_per_s": 0.79, "median_lifetime_ps": 13, "percent_of_heat_capacity_that_carries_half_the_heat": 0.61}, "frequency_below_which_heat_is_carried_cm-1": {"50%": 38, "90%": 120}, "percent_of_heat_by_frequency_cm-1": {"0 to 20": 21, "20 to 40": 31, "40 to 60": 22, "60 to 80": 9, "80 to 100": 6, "100 to 120": 2, "120 to 140": 4, "140 to 160": 2, "over 160": 4}, "percent_of_heat_by_branch": {"1": 12, "2": 16, "3": 22, "4": 8, "5": 6, "6": 4, "7 to 36": 33}, "modes_that_carry_the_most_heat": [{"branch": 3, "at": "q = (1/15, 0, 0)", "equivalent_wavevectors": 2, "frequency_cm-1": 17, "speed_km_per_s": 3.2, "lifetime_ps": 71, "percent_of_heat": 3.6}, {"branch": 2, "at": "q = (0, 0, 1/5)", "equivalent_wavevectors": 2, "frequency_cm-1": 12, "speed_km_per_s": 2.0, "lifetime_ps": 82, "percent_of_heat": 1.8}, {"branch": 2, "at": "q = (1/15, 0, 0)", "equivalent_wavevectors": 2, "frequency_cm-1": 10, "speed_km_per_s": 2.0, "lifetime_ps": 88, "percent_of_heat": 1.7}, {"branch": 3, "at": "q = (0, 1/5, 0)", "equivalent_wavevectors": 2, "frequency_cm-1": 10, "speed_km_per_s": 2.4, "lifetime_ps": 73, "percent_of_heat": 1.5}, {"branch": 2, "at": "q = (1/15, 0, 1/5)", "equivalent_wavevectors": 4, "frequency_cm-1": 17, "speed_km_per_s": 2.0, "lifetime_ps": 40, "percent_of_heat": 1.4}, {"branch": 3, "at": "q = (0, 0, 1/5)", "equivalent_wavevectors": 2, "frequency_cm-1": 21, "speed_km_per_s": 3.1, "lifetime_ps": 25, "percent_of_heat": 1.4}, {"branch": 3, "at": "q = (1/15, 1/5, 0)", "equivalent_wavevectors": 4, "frequency_cm-1": 20, "speed_km_per_s": 3.0, "lifetime_ps": 18, "percent_of_heat": 1.3}, {"branch": 2, "at": "q = (1/15, 1/5, 1/5)", "equivalent_wavevectors": 8, "frequency_cm-1": 18, "speed_km_per_s": 1.9, "lifetime_ps": 22, "percent_of_heat": 1.2}], "heat_capacity_weighted_anharmonic_linewidth_percent_of_frequency": 2.0, "cubic_forces_at_classical_thermal_displacements_percent_of_harmonic": 21, "four_phonon_percent_of_heat_carrying_phonons_scattering": 16, "tunnelling_percent_of_conductivity": 7}, "ground_state": {"method": "r²SCAN+rVV10", "program": "our DFT code", "energy_above_hull_meV_per_atom": 0, "magnetic_order_without_4f_moments": "none"}, "notes_on_the_results": {"notes": ["The conductivity would be 21% higher without four-phonon scattering, and 1% lower in the relaxation-time approximation.", "Our own correction for the longest sound waves, which phono3py's mesh samples poorly, gives 9% of the conductivity.", "The grains' walls are taken to scatter every phonon. The conductivity in grains includes 0.08 W/(m K) of tunnelling, which was calculated again with the walls' scattering added to the modes' widths. The values by axis within one grain include tunnelling.", "Tunnelling isn't calculated again for the mean values without four-phonon scattering and with one isotope of each element, but is held at 0.08 W/(m K).", "By the fitted force constants, the lowest optical mode at Γ is 35 cm⁻¹, with 38% of its kinetic energy on Cs, 31% on Sm and 28% on Se (20% on Se2); and the lowest mode of the waves that double the cell, at the zone-boundary point q = (1, 0, 0) ≡ (0, 1, 0), is 19 cm⁻¹, moving the atoms mostly along c, with 43% of its kinetic energy on Se (24% on Se2 and 18% on Se1), 35% on Sm and 22% on Cd. Under 40 cm⁻¹ the fit can be off by tens of cm⁻¹, and can hide a weak instability. A mode can be low because its atoms are heavy, so these shares needn't show which atom is held most loosely.", "A separate calculation of its harmonic spectrum, by frozen waves, found no imaginary mode at its own wavevectors."]}, "run_times": {"this_property": ["Drawing of randomly displaced supercells: 2 s on 4 vCPUs (AMD EPYC).", "Our DFT code, r²SCAN+rVV10 single point, 122 runs: from 12 s (48 atoms, 4 k-points) to 61 s (60 atoms, 4 k-points) on 16 vCPUs, summing to 54 min.", "Our DFT code, r²SCAN DFPT permittivity and Born charges with their ground state (12 atoms, 40 k-points, 80-point k-mesh for the field's response in a reduced basis): 2.4 min on 16 vCPUs (AMD EPYC).", "phono3py and FourPhonon, phonon Boltzmann transport with three-phonon scattering and randomly sampled four-phonon processes, after a fit of force constants to given forces (12 atoms, 750 three-phonon q-points): 3.2 min on 16 vCPUs (Intel Xeon).", "Together these used 16 vCPU-hours."]}}